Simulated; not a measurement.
{"formula": "Ti10GeSb6", "space_group": "P-31m", "property": "optical response and colour of a metal", "method": {"name": "r²SCAN", "program": "dft", "known_error": "In our tests on 21 metals, its reflectance near 633 nm missed the measured one by 4 percentage points in the median, but by 19 to 28 in copper, TiN and AuAl₂, and in an earlier test by 38 in VN."}, "notes": ["The spectrum is that of independent particles, without local fields or spin–orbit coupling. The free electrons' damping isn't calculated, but taken as 0.1 eV. The transitions between bands are smeared by 0.1 eV, and their lifetimes, which would smooth peaks and dips, are left out.", "A reflectance is a flat surface's at normal incidence, and the colour is that of its mirror reflection in daylight. They and ε are means over polarisations. The film is free-standing and has that mean ε, and the sunlight is AM1.5G. The sphere is far smaller than the wavelength, and a value for a range is a mean over photon energy.", "The lowest plasmon is taken as the first energy at which ε₁ rises through zero with an ε₂ under 2, or under 5 if that zero is sharp. The strongest peak of energy loss can lie far higher. Over 8 eV ε₁ often grazes zero, so the plasmon can be many eV wide, and another zero could have counted. Its energy hasn't been tested against measurement."], "values": {"unscreened_plasma_energy_of_free_electrons_eV": 1.95, "least_unscreened_plasma_energy_over_polarisations_eV": 1.73, "polarisation_of_plasmon_and_onset": "along c", "lowest_plasmon_eV": 17.91, "interband_onset_eV": null, "reflectance_percent": {"450 nm": 41, "550 nm": 48, "633 nm": 51, "650 nm": 52}, "permittivity_at_633_nm": {"ε1": 0.2, "ε2": 17}, "interband_ε2": {"0.5 eV": 67, "0.75 eV": 48, "1 eV": 42, "1.25 eV": 29, "1.5 eV": 23, "2 eV": 16, "3 eV": 11, "5 eV": 12}, "colour_CIELAB": {"L*": 75, "a*": 0, "b*": 8, "C*": 8}, "sunlight_absorbed_by_an_opaque_piece_percent": 46, "daylight_through_a_10_nm_film_percent": 30, "width_of_hyperbolic_range_eV": 0.0, "absorption_of_a_small_sphere_in_water_um2_per_um3": {"400 to 700 nm": 17, "700 to 1350 nm": 5.5}, "mean_interband_ε2_from_800_to_2500_nm": 40}, "structure": {"cell": {"a": 8.095, "c": 5.494}, "sites": [["Ti", "2c", "1/3", "2/3", 0], ["Ti", "2d", "1/3", "2/3", 0.5], ["Ti", "6k", 0.2581, 0, 0.2635], ["Ge", "1a", 0, 0, 0], ["Sb", "6k", 0.3884, 0, 0.7503]], "relaxed_in": "r²SCAN", "starting_structure": "a calculated one from the Alexandria database"}, "ground_state": {"method": "r²SCAN", "program": "dft", "energy_above_hull_meV_per_atom": 0, "magnetic_order": "none"}, "notes_on_the_results": {"notes": ["The free electrons' plasma energy is 1.95 eV (1.7 across c and 2.3 along c). The plasmon is given for light polarised along c, where the crystal conducts best. That polarisation's ε₁ first rises through zero at 0.54 eV, but with an ε₂ of 71 that is too damped to count as a plasmon. The lowest zero that is sharp, or has little loss, is the plasmon at 17.91 eV.", "Up to 8 eV, the mean ε₂ of the transitions between bands has a local peak of 14 at 4.7 eV. For light polarised along c, the ε₂ of the transitions between bands is already over 1 at 0.3 eV, the lowest energy that is looked at, so no onset is given. A clear window, in which it stays under 1 just above the plasmon, is looked for only where the plasmon lies under 5 eV.", "At 633 nm, by axis, ε is −0.23 + 16i across c and 1.1 + 17i along c.", "The absorption of a small sphere of it in water has no strong, clear peak between 0.5 and 5 eV, but rises to 42 μm² per μm³ by 5 eV. The sphere's plasmon needs ε₁ near −3.5 and a small ε₂.", "From 5.02 eV to 5.32 eV, ε₁ is negative for one polarisation and positive for another, and that is the widest of several such stretches. But to count as hyperbolic it has to be larger in size than ε₂ in both, and no such range is 0.05 eV wide. Within that stretch it comes nearest at 5.25 eV, where ε is 0.78 + 11i across c and −0.68 + 9.3i along c."]}, "run_times": {"this_property": ["r²SCAN single point with independent-particle optics (17 atoms, 216 k-points, 254 bands, k·p interpolation between the k-points): 3.7 min on 4 vCPUs (AMD EPYC)."]}}